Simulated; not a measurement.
{"step": "NiH(tmeda)Cl* → Ni(tmeda)Cl* + H*", "abbreviations": {"tmeda": "tetramethylethylenediamine, C6H16N2"}, "face": "Ni₂Al₃(10-11)", "about": "Part of a network of reactions for the thermal atomic layer deposition of Ni2Al3 on itself. The slab was cut from the crystal at rev-vdW-DF2's lattice (a = 4.023, c = 4.895 Å), and is 8.5 Å thick, with its lowest 56% of atoms held and Al outermost. In rev-vdW-DF2 it had the lowest surface energy of 27 endings of 9 low-index faces that aren't polar, each in its smallest cell, at chemical potentials midway between those of the film's equilibria with its two neighbouring solids. In rev-vdW-DF2's tests of this slab with Cl, CO and an adatom, a finer k-mesh than the energies' moved an energy of adsorption by up to 0.01 eV (0.9%), a wider cell (where the site was the same) by 0.01 eV (0.9%), and more held layers by 0.04 eV (2.9%), where the percentages are of those energies' mean size.", "method": "Plane-wave PAW DFT in our DFT code. rev-vdW-DF2 made the structures and vibrations, from starts that learned potentials proposed, and r²SCAN+rVV10, optB88-vdW and RPBE are single points on those structures. optB88-vdW is close kin to rev-vdW-DF2, so their agreement shows little, and RPBE has no dispersion, so it binds large fragments too weakly. A star marks what is adsorbed. Each fragment is alone in its cell on a clean face, where a film that grows is crowded and rough. Energies are electronic, with no zero-point energy unless they say so. The slab is Al96Ni48, with its lowest 80 atoms held, in a cell of 1.93 nm² by 27.5 Å, with a dipole correction. Its k-mesh is 2×2 shifted for structures and 3×3 for energies, which are extrapolated from a Gaussian smearing of 0.2 eV. Each energy had a search for lower electronic states. rev-vdW-DF2's also tested for a magnet, and the other methods have spin only where it found one. Wavenumbers are with the slab held still, so by the reduced mass the stretch of a bond to one of its atoms is too low, by up to about half where that atom is much the lighter. Reactants and products are each at their lowest found, and apart, from runs that aren't among those timed here. Atoms count as bonded within 1.22 times the sum of their covalent radii plus 0.1 Å, and hollows of different stacking aren't told apart.", "search": "The learned potential PET-MAD began 18 scans and 40 guesses with the bonds half made, and refined the lowest, which it also tried at 24 other places. Another learned potential climbed from 32 copies of the lowest tops. DFT tried 2 of the lowest paths, and a lower one may exist. Moves between sites and conformers are taken to be faster than the step. One calculator jumped between all these structures, which is the likely cause of any warning on its trajectory's energy.", "known_errors": ["Against 15 barriers of small molecules on Ru, Rh, Ir and NiAl, derived from measurements (three are those of functionals that match molecular beams, one of them RPBE), the mean absolute error was 0.41 eV (46% of the mean size) in rev-vdW-DF2, 0.50 (55%) in r²SCAN+rVV10, 0.35 (39%) in optB88-vdW and 0.16 (18%) in RPBE. On average rev-vdW-DF2 put the 7 from the gas 0.56 eV (77%) too low, the 5 splittings on the surface 0.29 eV (31%) too low and the 3 recombinations 0.28 eV (22%) too high. In rev-vdW-DF2, 29 differences between them of over 0.2 eV (0.87 on average) were 58% off, and 86% had the right sign. So rev-vdW-DF2 missed our pass mark (0.2 eV and 25%, with differences under 50% off and 85% right in sign). RPBE met it. Trends between faces are barely tested. No measured case had a halogen, a precursor or a large ligand, or was on Mo or a silicide.", "In all 26 whole reactions that were checked against tabulated enthalpies (of metal halides, carbonyls and RuO₄), all four methods put the way from the gaseous precursor to the film too far uphill, by a mean 1.6 to 1.9 eV a molecule (47% to 57% of the mean size). Their spread doesn't show this error, and how it's shared among the steps is unknown.", "A random 162 steps were searched again on PET-MAD alone, about three times as hard and from another seed. In rev-vdW-DF2 its top was over 0.1 eV lower (about 14% of a typical barrier) in 24, and that much higher in 11. Only 10 of the lower ones were converged saddles that lead to the products, and those were at most 0.5 eV lower.", "As a test of the program alone, VASP made r²SCAN+rVV10 single points on the same structures for 1099 steps of smaller fragments without spin. Its barriers differed from our DFT code's by a mean 0.004 eV (0.6% of their mean size), and by at most 0.03."], "outcome": "The top is a saddle that was converged on DFT's forces, with a negative curvature along its mode. DFT relaxations from its two sides gave the structures before and after it. Those could stop at 0.05 eV/Å, so either may be a shelf and no true minimum.", "top_above_the_reactants_eV": {"rev-vdW-DF2": 0.51, "r²SCAN+rVV10": 0.61, "optB88-vdW": 0.49, "RPBE": 0.48, "range": "0.13 eV, 25% of their mean size (0.12 eV without RPBE)"}, "reaction_energy_eV": {"rev-vdW-DF2": -0.02, "r²SCAN+rVV10": 0.06, "optB88-vdW": -0.05, "RPBE": -0.12, "range": "0.18 eV, of values near zero (0.11 eV without RPBE)", "signs": "differ"}, "rates": {"about": "By transition-state theory, at kT/h over the highest in free energy of the top and the two sides, with no tunnelling, diffusion or count of equivalent paths. Where two fragments meet, a constant is per site, and is to be multiplied by both coverages. The adsorbate's atoms vibrate harmonically on a rigid slab, with imaginary modes and those under 50 cm⁻¹ raised to that, which understates the entropy of what is loosely bound.", "°C": [200, 300, 400], "forward": {"rev-vdW-DF2_zero_point_change_to_the_top_eV": -0.07, "rev-vdW-DF2_prefactor_over_the_top_at_300_°C_per_s": "1.7e+13", "log10_rate_constant_per_s": {"rev-vdW-DF2": [8.5, 9.4, 10.0], "r²SCAN+rVV10": [7.4, 8.5, 9.2], "optB88-vdW": [8.6, 9.5, 10.1], "RPBE": [8.8, 9.6, 10.2], "range": [1.4, 1.1, 1.0], "range_without_RPBE": [1.2, 1.0, 0.9]}}, "backward": {"rev-vdW-DF2_zero_point_change_to_the_top_eV": -0.03, "rev-vdW-DF2_prefactor_over_the_top_at_300_°C_per_s": "5.3e+12", "log10_rate_constant_per_s": {"rev-vdW-DF2": [7.4, 8.4, 9.0], "r²SCAN+rVV10": [7.1, 8.1, 8.8], "optB88-vdW": [7.2, 8.2, 8.9], "RPBE": [6.7, 7.8, 8.5], "range": [0.7, 0.6, 0.5], "range_without_RPBE": [0.3, 0.3, 0.2]}}}, "in_rev-vdW-DF2": {"apart": {"NiH(tmeda)Cl*": "Ni to 4 Al; N to 1 Al; Cl to 1 Al; H to 1 Al", "Ni(tmeda)Cl*": "Ni to 4 Al; N to 1 Al; Cl to 1 Al", "H*": "H to 1 Al"}, "along_the_path": {"before": {"eV_against_the_top_on_the_structures_mesh": -0.5, "parting_Ni1–H27_Å": 1.65, "bonded": "Ni to 4 Al; N to 1 Al; Cl to 1 Al; H to 1 Al"}, "top": {"eV_against_the_top_on_the_structures_mesh": 0.0, "parting_Ni1–H27_Å": 2.88, "bonded": "Ni to 4 Al; N to 1 Al; Cl to 1 Al; H to 1 Al"}, "after": {"eV_against_the_top_on_the_structures_mesh": -0.11, "parting_Ni1–H27_Å": 3.32, "bonded": "Ni to 4 Al; N to 1 Al; Cl to 1 Al; H to 2 Al"}}, "at_the_top": {"bonds_to_the_slab_Å": {"Ni1–Al(s)": [2.35, 2.4, 2.44, 2.45], "N6–Al(s)": [2.27], "Cl26–Al(s)": [2.31], "H27–Al(s)": [1.68]}, "own_bonds_Å": {"C2–N6": 1.49, "N6–C7": 1.49, "N6–C11": 1.5, "C11–C14": 1.52, "Ni1–N17": 2.11, "C14–N17": 1.49, "N17–C18": 1.48, "N17–C22": 1.48, "Ni1–Cl26": 2.42}, "bader_charge_e": -2.89, "bader_charges_e": {"Ni1": -1.31, "C2": 0.28, "N6": -1.08, "C7": 0.28, "C11": 0.26, "C14": 0.3, "N17": -0.93, "C18": 0.29, "C22": 0.29, "Cl26": -0.78}, "work_function_eV": {"clean": 3.88, "with_it": 3.11}, "largest_move_of_a_slab_atom_Å": 0.38, "wavenumbers_cm-1": "447i 58 67 71 81 119 129 138 149 161 170 197 212 218 232 253 260 292 296 310 313 333 344 440 447 468 495 520 590 791 806 847 958 976 994 1005 1056 1056 1077 1087 1121 1132 1171 1176 1213 1224 1260 1304 1330 1379 1385 1392 1412 1413 1418 1423 1423 1428 1433 1440 1445 1448 1451 1454 1464 2855 2875 2886 2891 2901 2906 2918 2944 2981 2982 2996 3009 3017 3028 3031 3060", "structure_Å": "Ni1 0.00 0.00 1.54; C2 3.30 -4.10 3.13; H3 3.78 -5.01 2.77; H4 3.21 -4.13 4.23; H5 3.92 -3.24 2.83; N6 1.95 -3.99 2.51; C7 1.20 -5.22 2.89; H8 0.17 -5.16 2.49; H9 1.69 -6.10 2.47; H10 1.16 -5.30 3.99; C11 1.20 -2.84 3.11; H12 0.87 -3.16 4.12; H13 0.29 -2.69 2.49; C14 1.98 -1.54 3.22; H15 2.64 -1.56 4.11; H16 2.62 -1.39 2.33; N17 1.07 -0.37 3.32; C18 0.15 -0.54 4.47; H19 -0.41 0.39 4.62; H20 -0.58 -1.33 4.26; H21 0.72 -0.78 5.39; C22 1.90 0.83 3.56; H23 2.45 0.73 4.52; H24 2.62 0.95 2.74; H25 1.26 1.72 3.60; Cl26 -1.84 1.26 2.48; H27 -1.30 -2.56 1.48; Al(s) 0.95 1.57 -0.01; Al(s) -1.18 -1.59 0.11; Al(s) -1.75 1.06 0.17; Al(s) 1.40 -1.04 -0.03; Al(s) 2.08 -3.96 0.25"}}, "notes": ["Whatever has over nine atoms other than H is in a wider cell than the rest. Each energy is taken against its own cell's clean slab."], "run_times": ["a search for a fragment's poses with the learned potential PET-MAD (171 atoms): 2,353 s on 16 vCPUs (AMD EPYC).", "a search for a step's saddles with the learned potential PET-MAD (171 atoms): 2,188 s on 16 vCPUs (Intel Xeon).", "rev-vdW-DF2 search for a saddle and its ends in our DFT code, with the learned potential PET-MAD choosing the steps (171 atoms): 1,265 s on 16 vCPUs (AMD EPYC).", "rev-vdW-DF2 relaxation of a slab in our DFT code (144 atoms): 128 s on 16 vCPUs (Intel Xeon).", "rev-vdW-DF2 single point on a slab in our DFT code, with a search for lower electronic states, 2 runs (144 atoms): 99 to 707 s each on 16 vCPUs (AMD EPYC, Intel Xeon).", "r²SCAN+rVV10 single point on a slab in our DFT code, with a search for lower electronic states, 2 runs (144 to 171 atoms): 380 to 445 s each on 16 vCPUs (AMD EPYC, Intel Xeon).", "optB88-vdW single point on a slab in our DFT code, with a search for lower electronic states, 2 runs (144 to 171 atoms): 102 to 426 s each on 16 vCPUs (AMD EPYC, Intel Xeon).", "RPBE single point on a slab in our DFT code, with a search for lower electronic states, 2 runs (144 to 171 atoms): 76 to 127 s each on 16 vCPUs (AMD EPYC, Intel Xeon).", "searches for saddles and their ends with a learned potential, and not DFT (171 atoms): 26 s on one shared H100.", "a run of our DFT code that needed more memory (171 atoms): 281 s on 16 vCPUs (AMD EPYC).", "rev-vdW-DF2 single point on a slab in our DFT code, with a search for lower electronic states (171 atoms): 542 s on 32 vCPUs (AMD EPYC).", "rev-vdW-DF2 force constants of an adsorbate by finite differences in our DFT code, 5 runs (171 atoms): 1,107 to 2,724 s each on 16 vCPUs (AMD EPYC, Intel Xeon)."]}